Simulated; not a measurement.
{"formula": "BaPbMgBr6", "space_group": "P-31c", "property": "relaxed structure and formation energy", "method": {"name": "r²SCAN+rVV10", "program": "dft"}, "notes": ["A learned potential took the relaxation's first steps, and DFT finished it. No distortion of lower symmetry was looked for, except any that an order of spins or orbitals brings, so the crystal may be unstable against one.", "The values with spin–orbit coupling rest on a further run, with no atom moved. All the others leave it out. In our tests on four compounds of Pb, formation energies lay 0.12 eV per atom below measured enthalpies on average without the coupling, and 0.03 below with it.", "The hull is built from a list of measured and predicted phases of these elements, in the same method. Most of those were relaxed by a learned potential and then loosely by DFT, which in a few left the potential's cell as it was.", "Without spin–orbit coupling, which lowers free atoms of Tl, Pb, Bi and Po, the cohesive energy is too high.", "The formation energy is relative to bcc Ba, fcc Pb, hcp Mg and solid Br₂.", "Our list of phases has no other structure of this formula, so none was compared.", "Without spin–orbit coupling, the gap in r²SCAN+rVV10 of a halide of Tl or Pb is typically about 10% too narrow.", "With spin–orbit coupling a gap in r²SCAN+rVV10 is usually too narrow, so it needn't be nearer the real one than the gap without."], "structure": {"cell": {"a": 7.384, "c": 13.366}, "sites": [["Ba", "2b", 0, 0, 0], ["Pb", "2c", "1/3", "2/3", 0.25], ["Mg", "2d", "2/3", "1/3", 0.25], ["Br", "12i", 0.0342, 0.3795, 0.6316]], "relaxed_in": "r²SCAN+rVV10", "before_relaxation": {"source": "a calculated one from the Alexandria database", "space_group": "P-31c", "cell": {"a": 7.47, "c": 13.794}, "sites": [["Ba", "2b", 0, 0, 0], ["Pb", "2c", "1/3", "2/3", 0.25], ["Mg", "2d", "2/3", "1/3", 0.25], ["Br", "12i", 0.0342, 0.3776, 0.6343]]}}, "values": {"formation_energy_eV_per_atom": -1.703, "energy_above_hull_meV_per_atom": 71, "cohesive_energy_eV_per_atom": 3.48, "band_gap_eV": 4.23, "gap_is_direct": false, "least_direct_gap_eV": 4.41, "density_g_per_cm3": 4.46, "volume_Å3_per_atom": 35.06, "magnetic_order": "none", "formation_energy_with_spin_orbit_eV_per_atom": -1.669, "band_gap_with_spin_orbit_eV": 3.53, "least_direct_gap_with_spin_orbit_eV": 3.61, "dimensions_of_bonding": 3, "is_polar": false, "nearest_neighbours_Å": {"Mg–Br": 2.68, "Pb–Br": 3.01, "Ba–Br": 3.21}, "neighbours": {"Ba": "6 Br at 3.21 Å [BaBr₆ octahedron]", "Pb": "6 Br at 3.01 Å [PbBr₆ octahedron, angles 77 to 95°]", "Mg": "6 Br at 2.68 Å [MgBr₆ octahedron]", "Br": "1 Mg at 2.68 Å, 1 Pb at 3.01 Å and 1 Ba at 3.21 Å"}, "lowest_mixture_of_other_formulas": [{"formula": "BaBr2", "space_group": "Pnma", "share_of_atoms": 0.333, "formation_energy_eV_per_atom": -2.556, "structure_is_from": "the Materials Project"}, {"formula": "MgBr2", "space_group": "P-3m1", "share_of_atoms": 0.333, "formation_energy_eV_per_atom": -1.71, "structure_is_from": "the Materials Project"}, {"formula": "PbBr2", "space_group": "Pnma", "share_of_atoms": 0.333, "formation_energy_eV_per_atom": -1.055, "structure_is_from": "the Materials Project"}], "energy_above_that_mixture_meV_per_atom": 71}, "notes_on_the_results": {"notes": ["Through its 6 Br, Ba shares corners with 6 Pb and 6 Mg. Through its 6 Br, Pb shares edges with 3 Mg, and corners with 6 Ba. Through its 6 Br, Mg shares edges with 3 Pb, and corners with 6 Ba.", "No moments survive from a start with parallel spins.", "The band gap is indirect, from a point near k = (0.28, 0.06, 0) to Γ. The least direct gap lies at Γ. Here k is in the reciprocal axes of the conventional cell."], "on_the_method": {"known_error": "On compounds with a large volume per atom in our tests, it missed measured formation enthalpies by 0.06 eV per atom and volumes by 1.7% on average. Its competing phases and elements may have used any of our builds. Put on one zero, their energies agreed within 0.13 meV per atom in nine of ten, but about one magnetic run in fifty ended in another state."}}, "run_times": {"relaxation_and_ground_state": ["The learned potential PET-MAD, first guess at the structure, which DFT may not use (18 atoms): 16 s on 4 vCPUs (AMD EPYC).", "r²SCAN+rVV10 single point, 2 runs (18 atoms): 9 s (12 k-points) and 28 s (18 k-points, spin-polarised) on 4 vCPUs (Intel Xeon).", "r²SCAN+rVV10 relaxation, 2 runs (18 atoms): 11 s (75 k-points, 2 steps) and 14 s (18 k-points, 5 steps) on 16 vCPUs (Intel Xeon).", "r²SCAN+rVV10 single point with band energies, 2 runs (18 atoms, 18 k-points): 7 s (bands at 15 k-points) and 10 s (bands at 29 k-points) on 16 vCPUs (Intel Xeon).", "r²SCAN+rVV10+SOC single point with band energies, 2 runs (18 atoms, 12 k-points): 23 s (bands at 10 k-points) and 32 s (with a search for the band edges over many further k-points) on 16 vCPUs (Intel Xeon).", "Together these used 29 vCPU-minutes."]}}